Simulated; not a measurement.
{"formula": "Y2In2AlSn3", "space_group": "Pmmm", "property": "electric field gradients and quadrupole couplings", "method": {"name": "r²SCAN", "program": "dft", "known_error": "In our tests on 74 crystals, 83 quadrupole couplings of various elements lay typically 10% from the measured ones, and within 25% four times in five, though small ones can be far off."}, "notes": ["The gradients are for atoms at rest. Vzz is the tensor's principal value of largest size. A coupling is the size of eQVzz/h, for the isotope's tabulated quadrupole moment Q (Stone, IAEA, INDC(NDS)-0833, 2021). A site's number counts its element's sites in the structure's order.", "Spin–orbit coupling is left out, which can move the gradients at and beside In and Sn. In our tests it moved some heavy elements' by next to nothing, and Bi's in Bi₂Se₃ by over half."], "caution": "Some of these results are doubtful; see the notes after them.", "values": {"sites": {"Y": {"Vzz_1e21_V_per_m2": -0.61, "asymmetry": 0.48}, "In": {"Vzz_1e21_V_per_m2": 9.36, "asymmetry": 0.45, "isotope": "115In", "quadrupole_coupling_size_MHz": 175, "highest_NQR_line_MHz": 28.6}, "Al": {"Vzz_1e21_V_per_m2": 2.1, "asymmetry": 0.6, "Vzz_axis": "along a", "isotope": "27Al", "quadrupole_coupling_size_MHz": 7.44, "highest_NQR_line_MHz": 2.11}, "Sn1": {"Vzz_1e21_V_per_m2": 18.1, "asymmetry": 0.06}, "Sn2": {"Vzz_1e21_V_per_m2": 19.2, "asymmetry": 0.34}, "Sn3": {"Vzz_1e21_V_per_m2": 15.5, "asymmetry": 0.3}}}, "structure": {"cell": {"a": 4.617, "b": 4.711, "c": 8.973}, "sites": [["Y", "2q", 0, 0, 0.2463], ["In", "2t", 0.5, 0.5, 0.2365], ["Al", "1e", 0, 0.5, 0], ["Sn", "1b", 0.5, 0, 0], ["Sn", "1d", 0.5, 0, 0.5], ["Sn", "1g", 0, 0.5, 0.5]], "relaxed_in": "r²SCAN", "starting_structure": "a calculated one, made by putting other elements into a structure from the Materials Project or the Crystallography Open Database and relaxing it with the learned potential PET-OMat"}, "ground_state": {"method": "r²SCAN", "program": "dft", "energy_above_hull_meV_per_atom": 62, "magnetic_order": "none"}, "notes_on_the_results": {"notes": ["By Löwdin's projections, Al's p orbital along the axis of Vzz holds 0.57 electrons, and the two across it 0.73 each on average. These counts move charge from anions to cations, so they compare only between sites with like neighbours, and to about 0.03 electron. In our tests an imbalance of under 0.2 electron followed the gradient poorly.", "At Y, In, Sn1, Sn2 and Sn3, a coarser mesh of k-points may change the gradient by up to a quarter, or by 0.04 × 10²¹ V/m² where it is small."]}, "run_times": {"this_property": ["r²SCAN single point with electric field gradients, 2 runs (8 atoms): 13 s (968 k-points) and 17 s (2,028 k-points) on 16 vCPUs (AMD EPYC).", "r²SCAN single point (8 atoms, 448 k-points): 27 s on 4 vCPUs (AMD EPYC).", "Together these used 9.8 vCPU-minutes."]}}